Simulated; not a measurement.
{"formula": "Mg2HfTiN4", "space_group": "P2/m", "property": "band gap", "method": {"name": "HSE06, without phonons or spin–orbit coupling, but for the values that name the coupling", "program": "dft", "known_error": "In our tests on 150 semiconductors to which it gave 1 to 4 eV, HSE06 missed the measured gap by 0.3 eV on average, and was up to about 1 eV too narrow in ionic ones."}, "notes": ["The change that spin–orbit coupling makes to the gap is from HSE06 made self-consistent with it."], "values": {"band_gap_eV": 1.56, "gap_type": "direct", "valence_top_at": "Γ", "conduction_bottom_at": "Γ", "least_direct_gap_eV": 1.56, "band_gap_with_spin_orbit_eV": 1.54, "least_direct_gap_with_spin_orbit_eV": 1.54}, "structure": {"cell": {"a": 5.363, "b": 3.103, "c": 5.36, "beta": 109.45}, "sites": [["Mg", "1a", 0, 0, 0], ["Mg", "1e", 0.5, 0.5, 0], ["Hf", "1f", 0, 0.5, 0.5], ["Ti", "1g", 0.5, 0, 0.5], ["N", "2m", 0.2532, 0, 0.7356], ["N", "2n", 0.2639, 0.5, 0.2685]], "relaxed_in": "r²SCAN", "starting_structure": "a calculated one from the Alexandria database"}, "ground_state": {"method": "r²SCAN", "program": "dft", "energy_above_hull_meV_per_atom": 30, "band_gap_eV": 0.9, "band_gap_with_spin_orbit_eV": 0.88, "magnetic_order": "none"}, "run_times": {"this_property": ["HSE06 single point with band energies (8 atoms, 180 k-points, bands at 4 k-points): 15 s on 16 vCPUs (AMD EPYC).", "HSE06 single point (8 atoms, 48 k-points): 10 s on 16 vCPUs (AMD EPYC).", "HSE06+SOC single point (8 atoms, 48 k-points): 29 s on 16 vCPUs (AMD EPYC).", "Together these used 14 vCPU-minutes."]}}